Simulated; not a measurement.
{"material": "amorphous PTaO₅ on monolayer WSe₂", "family": "amorphous insulators on monolayer channels", "design": {"channel": "WSe2", "host": "P", "guest": "Ta", "share": 0.5, "nitrogen": 0}, "what": "one periodic stack of amorphous PTaO₅ and monolayer WSe₂, with two interfaces", "formula": "Ta18W12H8O94P18Se24", "method": "A stack is periodic, with one perfect trigonal prismatic sheet of 12 formula units between the two faces of a film of the insulator. The film was melted and quenched alone by the learned potential PET-MAD, with every mass set to 25 u, and four hydrogens on each face, which extra anions balance (two H₂O in an oxide). Restraints kept it within 21 Å, the anions apart, and each hydrogen on an anion near its face. That potential, with D3's dispersion, laid the sheet on the film and set the stack's height. Then r²SCAN+rVV10 relaxed its atoms for up to about eight steps at Γ, and r²SCAN at one other k-point lined up the sheet and the film's middle by the potentials at their atoms. The insulator's edges are medians over 6 cells of the glass alone, which PET-MAD quenched and r²SCAN relaxed. They are from PBE0 with 1/ε∞ of exact exchange, in one snapshot of PET-MAD's zero-point and 300 K vibrations. The sheet is cut from the 2H crystal, as r²SCAN+rVV10 relaxes that. Its edges are the free sheet's in HSE06, each moved as spin–orbit coupling moves r²SCAN's. The code is our DFT code, but for the crystal, the spin–orbit shifts and the glass's ε∞, which are VASP's.", "check_against_measurements": {"summary": "This method failed its check, against 20 barriers for holes by photoemission on MoS₂ and WS₂ of one or more layers. A change of insulator was 1.31 eV off (root mean square), where 0.5 was allowed and predicting no change gives 1.28. The values were 1.0 eV off, and the worst, one each of TiO₂ and ZnO, 2.5 eV. Three changes of channel on silica were 0.95 eV off, against 0.57. Six conduction edges by internal photoemission were from 0.4 eV too low to 1.4 eV too high. These figures are from before hydrogen was tethered to the anions in the melt. The channel's gap, which the barrier for electrons subtracts, is unchecked, as are the density, the permittivity and the bonds.", "properties": {}}, "caveats": ["The barriers rest on the dipoles of the film's faces, which the potential and the assumed amount of hydrogen set, and the standard errors leave that out. The potential feels no long-range field, and nothing keeps a film unpolarised. So a stack's barriers are for the film's middle, between faces whose own can differ by 2 eV. An insulator that is grown on a sheet may meet it quite differently, and its screening of the sheet's gap isn't included.", "A stack has a gap if r²SCAN gives it over 0.3 eV at its one k-point. The others are averaged in, and the mean is unsound if they are the majority.", "By our own rule, a cell is partly crystallised if its cations' strongest Bragg peak is over half a perfect crystal's. Glassy ones have 0.15 to 0.4 of it, and some lie between.", "The hybrid's gaps of these glasses can miss those of real films by about 2 eV either way. Silica's is 9.9 eV against a measured 8.9 (Afanas'ev and Stesmans, 2000).", "The quick quench leaves defects in some films, such as molecules of water, or silicon with under four anions."], "this_stack": {"electron_barrier_ev": -0.919, "hole_barrier_ev": 5.56, "r2scan_gap_at_one_k_point_ev": 0.107}, "mean_of_all_stacks": {"electron_barrier_ev": 0.126, "hole_barrier_ev": 4.515, "percent_with_a_gap": 87.5}, "partly_crystallised": false, "strongest_bragg_peak_of_the_cations": 0.283, "closest_pair_across_without_hydrogen": {"atoms": "Se–O", "angstrom": 2.94}, "hydrogens_on_no_anion": 0, "quench_ps": 14.1, "structure_from_learned_potential": {"lattice_angstrom": [[11.424, 0.0, 0.0], [-5.712, 9.894, 0.0], [0.0, 0.0, 27.769]], "sites_fractional": [["W", 0.1674, 0.6759, 0.0496], ["Se", 0.8363, 0.3433, 0.9924], ["Se", 0.8345, 0.3432, 0.1108], ["W", 0.3342, 0.0088, 0.0491], ["Se", 0.0003, 0.6746, 0.9898], ["Se", 0.0014, 0.6778, 0.1092], ["W", 0.1675, 0.1753, 0.0492], ["Se", 0.8339, 0.8424, 0.9892], ["Se", 0.8343, 0.8419, 0.1094], ["W", 0.3342, 0.5089, 0.0496], ["Se", 0.0005, 0.1767, 0.9901], ["Se", 0.0014, 0.1744, 0.1099], ["W", 0.5006, 0.8423, 0.0496], ["Se", 0.1663, 0.508, 0.9905], ["Se", 0.1696, 0.5109, 0.1099], ["W", 0.5009, 0.3423, 0.0497], ["Se", 0.1679, 0.0089, 0.9888], ["Se", 0.1676, 0.0092, 0.1086], ["W", 0.6675, 0.6756, 0.0495], ["Se", 0.3348, 0.3427, 0.9895], ["Se", 0.3338, 0.342, 0.1093], ["W", 0.8341, 0.0084, 0.0498], ["Se", 0.5006, 0.6755, 0.9896], ["Se", 0.5006, 0.6757, 0.1095], ["W", 0.6678, 0.1759, 0.0506], ["Se", 0.3338, 0.8415, 0.9893], ["Se", 0.3336, 0.8419, 0.1089], ["W", 0.8343, 0.5099, 0.0505], ["Se", 0.5024, 0.1763, 0.99], ["Se", 0.4999, 0.1753, 0.1096], ["W", 0.0007, 0.8427, 0.049], ["Se", 0.6685, 0.5085, 0.9898], ["Se", 0.6665, 0.5091, 0.11], ["W", 0.0021, 0.3427, 0.0511], ["Se", 0.6678, 0.0102, 0.9901], ["Se", 0.6671, 0.0082, 0.1099], ["Ta", 0.0278, 0.0012, 0.5894], ["O", 0.1559, 0.7991, 0.5565], ["O", 0.7574, 0.5268, 0.4099], ["Ta", 0.8184, 0.6834, 0.4442], ["O", 0.3838, 0.1324, 0.4886], ["O", 0.4185, 0.8107, 0.6078], ["O", 0.1669, 0.0401, 0.5435], ["O", 0.8817, 0.7701, 0.6887], ["P", 0.8977, 0.8967, 0.8153], ["P", 0.8585, 0.4141, 0.7127], ["O", 0.5296, 0.2197, 0.3959], ["O", 0.9722, 0.0138, 0.7748], ["P", 0.5084, 0.2462, 0.2712], ["Ta", 0.8131, 0.1352, 0.5541], ["O", 0.9737, 0.2721, 0.4398], ["O", 0.0923, 0.9304, 0.6388], ["O", 0.9516, 0.9628, 0.3427], ["O", 0.3638, 0.1499, 0.6655], ["Ta", 0.4055, 0.0808, 0.3527], ["O", 0.9185, 0.2223, 0.6136], ["Ta", 0.2868, 0.2285, 0.4951], ["P", 0.1472, 0.9454, 0.4317], ["O", 0.2752, 0.535, 0.2493], ["O", 0.5957, 0.3776, 0.2502], ["O", 0.9506, 0.0483, 0.6514], ["O", 0.854, 0.4915, 0.5769], ["O", 0.1319, 0.2575, 0.7655], ["O", 0.7138, 0.9283, 0.347], ["O", 0.5076, 0.8319, 0.7308], ["O", 0.4713, 0.6521, 0.6574], ["O", 0.5754, 0.1701, 0.2983], ["O", 0.3679, 0.4078, 0.8306], ["O", 0.7254, 0.2993, 0.7317], ["O", 0.6317, 0.3614, 0.6212], ["Ta", 0.3028, 0.0393, 0.7276], ["O", 0.4645, 0.1949, 0.7487], ["O", 0.3882, 0.403, 0.4678], ["O", 0.4074, 0.2287, 0.3127], ["O", 0.7271, 0.2386, 0.5811], ["O", 0.7656, 0.0923, 0.4844], ["O", 0.8482, 0.3852, 0.6552], ["O", 0.5328, 0.9346, 0.8191], ["Ta", 0.7507, 0.6395, 0.7378], ["Ta", 0.1245, 0.5563, 0.2655], ["O", 0.8665, 0.7634, 0.7888], ["O", 0.6584, 0.6435, 0.4797], ["O", 0.4152, 0.4117, 0.6355], ["Ta", 0.4735, 0.5979, 0.4814], ["O", 0.1744, 0.4807, 0.4815], ["O", 0.7683, 0.787, 0.3994], ["O", 0.7898, 0.3209, 0.8172], ["P", 0.8331, 0.138, 0.4353], ["O", 0.5903, 0.9463, 0.2629], ["P", 0.7663, 0.3686, 0.608], ["O", 0.0077, 0.6901, 0.6382], ["O", 0.0978, 0.3089, 0.6756], ["O", 0.1033, 0.6259, 0.2056], ["O", 0.643, 0.7167, 0.7511], ["O", 0.3408, 0.9121, 0.8708], ["P", 0.3292, 0.5108, 0.8353], ["O", 0.6382, 0.9626, 0.5672], ["O", 0.7584, 0.8963, 0.8181], ["O", 0.2674, 0.5205, 0.8828], ["O", 0.2314, 0.5099, 0.7935], ["O", 0.9678, 0.9239, 0.861], ["O", 0.4573, 0.6612, 0.8267], ["O", 0.496, 0.981, 0.359], ["O", 0.1236, 0.2437, 0.4994], ["O", 0.8668, 0.0295, 0.4175], ["O", 0.7428, 0.1567, 0.3996], ["O", 0.0627, 0.3948, 0.3184], ["O", 0.1558, 0.0776, 0.447], ["O", 0.7181, 0.23, 0.901], ["P", 0.125, 0.1201, 0.7623], ["O", 0.1633, 0.6601, 0.891], ["O", 0.9855, 0.4136, 0.7297], ["O", 0.4122, 0.0946, 0.5801], ["O", 0.3417, 0.9448, 0.7799], ["O", 0.9127, 0.4305, 0.2688], ["O", 0.9584, 0.3075, 0.5265], ["O", 0.4124, 0.1378, 0.2305], ["O", 0.9079, 0.6614, 0.4988], ["O", 0.3073, 0.9682, 0.2957], ["Ta", 0.6513, 0.039, 0.3185], ["O", 0.6047, 0.5451, 0.688], ["O", 0.238, 0.6129, 0.7], ["Ta", 0.3877, 0.7752, 0.6791], ["P", 0.0683, 0.339, 0.4883], ["Ta", 0.307, 0.9752, 0.5298], ["O", 0.219, 0.0866, 0.7904], ["P", 0.3236, 0.9782, 0.2412], ["P", 0.4933, 0.8453, 0.5596], ["Ta", 0.6169, 0.3009, 0.7909], ["O", 0.3564, 0.4641, 0.7156], ["O", 0.649, 0.3824, 0.8587], ["P", 0.4224, 0.9787, 0.8277], ["O", 0.8982, 0.0328, 0.5546], ["P", 0.0257, 0.1991, 0.6384], ["O", 0.9074, 0.8067, 0.5737], ["Ta", 0.7184, 0.3368, 0.4079], ["O", 0.1315, 0.2046, 0.6019], ["O", 0.4231, 0.896, 0.5245], ["O", 0.8249, 0.1955, 0.305], ["O", 0.1621, 0.0988, 0.7111], ["O", 0.512, 0.1345, 0.8324], ["Ta", 0.9724, 0.6897, 0.565], ["Ta", 0.4363, 0.2557, 0.6135], ["O", 0.1185, 0.8421, 0.7161], ["P", 0.0256, 0.8045, 0.6732], ["P", 0.9145, 0.3517, 0.313], ["P", 0.8332, 0.9237, 0.3725], ["P", 0.7731, 0.3644, 0.8698], ["O", 0.8936, 0.4764, 0.8923], ["P", 0.4643, 0.5222, 0.6744], ["O", 0.4616, 0.6751, 0.4307], ["O", 0.6534, 0.4765, 0.7736], ["Ta", 0.5792, 0.8093, 0.7908], ["O", 0.7535, 0.3312, 0.4682], ["O", 0.3852, 0.906, 0.2178], ["O", 0.4862, 0.7184, 0.5367], ["O", 0.2377, 0.9821, 0.3858], ["O", 0.1788, 0.9291, 0.2195], ["Ta", 0.1738, 0.4333, 0.7314], ["O", 0.3558, 0.9174, 0.6873], ["O", 0.0024, 0.8317, 0.4223], ["O", 0.1726, 0.6879, 0.3057], ["O", 0.8685, 0.5496, 0.7203], ["O", 0.2066, 0.8901, 0.4684], ["O", 0.3685, 0.2931, 0.5553], ["O", 0.8555, 0.3871, 0.3574], ["H", 0.119, 0.9344, 0.243], ["H", 0.5072, 0.9218, 0.2414], ["H", 0.1141, 0.7141, 0.2011], ["H", 0.3277, 0.5135, 0.2707], ["H", 0.2215, 0.5837, 0.8845], ["H", 0.6324, 0.1622, 0.8872], ["H", 0.0667, 0.6143, 0.8839], ["H", 0.2146, 0.7548, 0.8795]]}, "structure_after_r2scan": {"lattice_angstrom": [[11.424, 0.0, 0.0], [-5.712, 9.894, 0.0], [0.0, 0.0, 27.769]], "sites_fractional": [["W", 0.1724, 0.6785, 0.0505], ["Se", 0.842, 0.3486, 0.9925], ["Se", 0.8398, 0.3462, 0.1118], ["W", 0.3398, 0.0126, 0.0496], ["Se", 0.0053, 0.6783, 0.9904], ["Se", 0.0077, 0.6814, 0.111], ["W", 0.1732, 0.1801, 0.0498], ["Se", 0.8392, 0.846, 0.99], ["Se", 0.8401, 0.8461, 0.1105], ["W", 0.3401, 0.5125, 0.0505], ["Se", 0.0057, 0.1802, 0.9903], ["Se", 0.007, 0.1782, 0.1109], ["W", 0.5065, 0.8457, 0.0502], ["Se", 0.1721, 0.511, 0.9912], ["Se", 0.1744, 0.5131, 0.1111], ["W", 0.5064, 0.3462, 0.0504], ["Se", 0.1728, 0.0129, 0.9894], ["Se", 0.1734, 0.0138, 0.1093], ["W", 0.673, 0.6795, 0.0505], ["Se", 0.3405, 0.3469, 0.9899], ["Se", 0.3394, 0.3455, 0.1105], ["W", 0.8398, 0.0127, 0.0505], ["Se", 0.5063, 0.679, 0.9901], ["Se", 0.5063, 0.6795, 0.1107], ["W", 0.6734, 0.1798, 0.051], ["Se", 0.3392, 0.8446, 0.9899], ["Se", 0.3393, 0.8457, 0.1095], ["W", 0.84, 0.5139, 0.0517], ["Se", 0.5077, 0.1802, 0.9901], ["Se", 0.5053, 0.1787, 0.1104], ["W", 0.0063, 0.8462, 0.0499], ["Se", 0.6743, 0.513, 0.9906], ["Se", 0.6717, 0.5128, 0.1111], ["W", 0.007, 0.3458, 0.0517], ["Se", 0.6732, 0.0133, 0.9905], ["Se", 0.6729, 0.0122, 0.1107], ["Ta", 0.0185, 0.991, 0.5893], ["O", 0.1373, 0.7815, 0.5567], ["O", 0.7401, 0.5406, 0.4057], ["Ta", 0.7982, 0.6893, 0.4443], ["O", 0.3738, 0.1126, 0.4874], ["O", 0.4296, 0.8153, 0.6076], ["O", 0.156, 0.0272, 0.5428], ["O", 0.8649, 0.7576, 0.6884], ["P", 0.8842, 0.8846, 0.8138], ["P", 0.845, 0.4016, 0.7108], ["O", 0.5363, 0.2258, 0.4026], ["O", 0.9592, 0.0006, 0.7729], ["P", 0.5119, 0.2712, 0.284], ["Ta", 0.813, 0.1324, 0.5513], ["O", 0.0003, 0.3141, 0.4431], ["O", 0.0793, 0.9169, 0.6386], ["O", 0.9668, 0.9664, 0.3471], ["O", 0.3461, 0.1368, 0.6637], ["Ta", 0.4144, 0.0829, 0.3595], ["O", 0.9063, 0.2086, 0.6129], ["Ta", 0.2812, 0.2121, 0.4915], ["P", 0.1372, 0.9268, 0.4305], ["O", 0.2979, 0.5061, 0.2582], ["O", 0.5916, 0.4111, 0.2697], ["O", 0.9425, 0.0389, 0.6501], ["O", 0.8336, 0.4828, 0.5753], ["O", 0.1177, 0.2454, 0.7644], ["O", 0.7436, 0.9652, 0.3468], ["O", 0.4999, 0.8233, 0.7283], ["O", 0.4587, 0.6392, 0.6558], ["O", 0.587, 0.1991, 0.3081], ["O", 0.3681, 0.4072, 0.8245], ["O", 0.7103, 0.285, 0.7279], ["O", 0.6172, 0.3441, 0.621], ["Ta", 0.2888, 0.0257, 0.7264], ["O", 0.4521, 0.1773, 0.746], ["O", 0.3798, 0.3833, 0.4632], ["O", 0.4005, 0.2282, 0.3237], ["O", 0.7218, 0.2328, 0.5777], ["O", 0.7881, 0.1207, 0.4806], ["O", 0.8386, 0.3763, 0.6527], ["O", 0.5215, 0.9281, 0.8162], ["Ta", 0.7332, 0.6237, 0.7377], ["Ta", 0.1781, 0.5694, 0.2743], ["O", 0.8507, 0.7502, 0.7874], ["O", 0.6298, 0.6329, 0.4758], ["O", 0.4045, 0.4017, 0.6323], ["Ta", 0.4368, 0.5753, 0.4796], ["O", 0.2116, 0.4803, 0.4933], ["O", 0.7771, 0.8308, 0.4098], ["O", 0.7762, 0.2956, 0.8119], ["P", 0.8629, 0.1782, 0.4331], ["O", 0.6109, 0.9875, 0.2625], ["P", 0.7532, 0.358, 0.6064], ["O", 0.9888, 0.6769, 0.6374], ["O", 0.0867, 0.2989, 0.6743], ["O", 0.1726, 0.6469, 0.2143], ["O", 0.6222, 0.6965, 0.7519], ["O", 0.325, 0.8927, 0.8685], ["P", 0.3198, 0.501, 0.8352], ["O", 0.6358, 0.9599, 0.559], ["O", 0.7455, 0.8849, 0.8164], ["O", 0.254, 0.5043, 0.881], ["O", 0.2215, 0.4995, 0.7915], ["O", 0.9565, 0.9114, 0.859], ["O", 0.4424, 0.6566, 0.8264], ["O", 0.5185, 0.9992, 0.3613], ["O", 0.1164, 0.229, 0.4966], ["O", 0.9089, 0.082, 0.4129], ["O", 0.7734, 0.1971, 0.3977], ["O", 0.0727, 0.4139, 0.329], ["O", 0.1452, 0.0596, 0.446], ["O", 0.7328, 0.2225, 0.8986], ["P", 0.1121, 0.1087, 0.7614], ["O", 0.1535, 0.6488, 0.8896], ["O", 0.972, 0.4011, 0.7275], ["O", 0.3984, 0.0803, 0.5794], ["O", 0.324, 0.9297, 0.7786], ["O", 0.961, 0.479, 0.2709], ["O", 0.9781, 0.3178, 0.5314], ["O", 0.4311, 0.171, 0.2392], ["O", 0.8854, 0.6647, 0.4989], ["O", 0.3283, 0.9812, 0.2979], ["Ta", 0.6729, 0.071, 0.317], ["O", 0.5905, 0.5311, 0.6867], ["O", 0.2292, 0.6024, 0.6983], ["Ta", 0.3797, 0.7658, 0.6775], ["P", 0.0854, 0.344, 0.4936], ["Ta", 0.2906, 0.9572, 0.5301], ["O", 0.2068, 0.0761, 0.7894], ["P", 0.3453, 0.0109, 0.2445], ["P", 0.4899, 0.839, 0.557], ["Ta", 0.6051, 0.2836, 0.7897], ["O", 0.342, 0.4485, 0.7131], ["O", 0.6479, 0.3643, 0.8566], ["P", 0.4069, 0.9651, 0.8261], ["O", 0.8942, 0.0274, 0.5515], ["P", 0.0173, 0.19, 0.6375], ["O", 0.8913, 0.799, 0.5756], ["Ta", 0.7248, 0.3599, 0.406], ["O", 0.1226, 0.1961, 0.6007], ["O", 0.4085, 0.881, 0.5239], ["O", 0.8394, 0.2353, 0.3018], ["O", 0.1486, 0.0868, 0.7101], ["O", 0.4921, 0.1209, 0.8314], ["Ta", 0.9524, 0.6795, 0.5644], ["Ta", 0.4214, 0.2418, 0.6119], ["O", 0.1014, 0.8263, 0.7157], ["P", 0.0083, 0.7902, 0.673], ["P", 0.9337, 0.3883, 0.3143], ["P", 0.8535, 0.9534, 0.3751], ["P", 0.7747, 0.3484, 0.8649], ["O", 0.9005, 0.4671, 0.8806], ["P", 0.4507, 0.5088, 0.6724], ["O", 0.4262, 0.6507, 0.4285], ["O", 0.6411, 0.4604, 0.7727], ["Ta", 0.5664, 0.7993, 0.7901], ["O", 0.7791, 0.3699, 0.4648], ["O", 0.4109, 0.9463, 0.2161], ["O", 0.4781, 0.7103, 0.5349], ["O", 0.2404, 0.9674, 0.3882], ["O", 0.2067, 0.96, 0.2197], ["Ta", 0.1631, 0.4251, 0.7308], ["O", 0.3395, 0.903, 0.6857], ["O", 0.9938, 0.8151, 0.4192], ["O", 0.2512, 0.7054, 0.3131], ["O", 0.854, 0.5364, 0.7189], ["O", 0.1892, 0.8695, 0.4696], ["O", 0.3576, 0.2792, 0.5522], ["O", 0.8609, 0.4232, 0.3545], ["H", 0.1436, 0.979, 0.2363], ["H", 0.4978, 0.9547, 0.2321], ["H", 0.1396, 0.7075, 0.2072], ["H", 0.3877, 0.528, 0.2675], ["H", 0.1991, 0.5866, 0.8855], ["H", 0.6409, 0.1514, 0.8921], ["H", 0.0558, 0.5979, 0.8814], ["H", 0.2113, 0.7454, 0.8781]]}, "definitions": "The barrier for holes is the channel's valence edge less the insulator's, and that for electrons is the insulator's conduction edge less the channel's. By our own rule, the glass's valence edge passes over one filled level for every 20 anions, which in oxides usually puts it 0.2 to 0.7 eV under the highest, and with nitrogen can put it further. Its conduction edge passes over up to as many empty levels that are spread over fewer than ten atoms.", "run_times": ["r²SCAN and HSE06 on the channel in our DFT code, 2 runs (3 to 12 atoms): 24 to 45 s each on 16 vCPUs (AMD EPYC, Intel Xeon).", "melt, quench and vibrations of the glass with PET-MAD, 6 runs (105 atoms): 805 to 1,474 s each on 4 vCPUs (AMD EPYC, Intel Xeon).", "r²SCAN relaxation of the glass in our DFT code, 6 runs (105 atoms): 225 to 546 s each on 16 vCPUs (AMD EPYC, Intel Xeon).", "levels of the glass in our DFT code, once with HSE06 and twice with dielectric-dependent PBE0, 6 runs (105 atoms): 241 to 330 s each on 16 vCPUs (AMD EPYC).", "melt and quench of the film with PET-MAD, 16 runs (138 atoms): 1,509 to 2,746 s each on 4 vCPUs (AMD EPYC).", "relaxation of the sheet on the film with PET-MAD and D3, 16 runs (174 atoms): 357 to 805 s each on 4 vCPUs (AMD EPYC, Intel Xeon).", "r²SCAN+rVV10 relaxation of the stack in our DFT code, 16 runs (174 atoms): 94 to 498 s each on 16 vCPUs (AMD EPYC, Intel Xeon)."]}